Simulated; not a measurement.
{"formula": "CeCo2As2", "space_group": "I4/mmm", "property": "orbital make-up of the electronic states", "method": {"name": "r²SCAN, with Löwdin's projections of the states", "program": "our DFT code", "known_error": "In our tests on 61 crystals, our DFT code and VASP agreed within 0.05 eV on a centre and 1 point on a share nine times in ten, but another choice of orbitals often changes a share by 10 to 60% of itself, and typically moves a centre by 0.1 eV, or by 0.3 for an early metal's d and 0.7 for a metal's p."}, "notes": ["Our DFT code projects the states on free atoms' orbitals, made orthogonal by Löwdin's method, and our own script averages over energy, so counts and shares are approximate.", "A shell's centre is the mean energy of the middle 80% of its filled states, over all its element's atoms, and its marks are the means around their 10% and 90% points. Its count includes its share of the bonds, so a formally empty shell has one too.", "Energies are from the Fermi level, and states are counted down to −12 eV, or −17 for Ce 5d, As 4s and As 4p. A shell may have gaps between its marks, so its centre is a mean and needn't be a level. Weight in a distant band can pull a mark far out, and the centre too.", "Densities of states are of both spins, and are converged to about 5%, except beside narrow peaks and in dips. Those at the Fermi level are averaged over about 0.1 eV, so beside a steep edge they take in its tail.", "The rest of the states lies in shells that aren't named, such as most elements' outer s, or in no orbital, as between the atoms. Most metals' empty p shells aren't projected on, so their neighbours' counts and shares take in part of that weight.", "The d shell of Ce is wide enough to take in part of the neighbours' states, so its weight in the filled states and at the Fermi level can be too high.", "These states are calculated without spin–orbit coupling, which would split Ce 4f.", "The remaining notes are on the crystal's structure and ground state.", "A real form can lie above another if it is made at high pressure or temperature. DFT can also misrank two forms, as r²SCAN puts rutile above anatase, and hcp Co above bcc.", "r²SCAN leaves the 4f electron of trivalent Ce at the Fermi level, which can make an insulator a metal. A partly filled 4f shell has several states in r²SCAN, and a calculation can end in one that is up to 0.1 eV per atom above the lowest. r²SCAN puts the magnetic metals Cr, Fe and Co too low in energy beside many of their compounds, so one that has been made can seem unstable, most of all where that element is among its competing phases.", "r²SCAN can give a metal moments that are too large, or that the real one lacks, and can choose the wrong order."], "caution": "The crystal's structure or ground state is in some doubt; see the notes after the results.", "structure": {"cell": {"a": 4.065, "c": 10.032}, "sites": [["Ce", "2a", 0, 0, 0], ["Co", "4d", 0, 0.5, 0.25], ["As", "4e", 0, 0, 0.3641]], "relaxed_in": "r²SCAN", "starting_structure": "a calculated one from the Materials Project"}, "values": {"filled_shells": {"Ce 5d": {"electrons_per_atom": 2.4, "centre_eV": null, "lower_mark_eV": null, "upper_mark_eV": -0.7}, "Ce 4f": {"electrons_per_atom": 1.2, "centre_eV": -0.64, "lower_mark_eV": -2.3, "upper_mark_eV": -0.1}, "Co 3d": {"electrons_per_atom": 7.9, "centre_eV": -2.24, "lower_mark_eV": -4.4, "upper_mark_eV": -0.9}, "As 4s": {"electrons_per_atom": 1.5, "centre_eV": -12.26, "lower_mark_eV": -13.2, "upper_mark_eV": -8.4}, "As 4p": {"electrons_per_atom": 3.6, "centre_eV": -4.61, "lower_mark_eV": -6.4, "upper_mark_eV": -2.0}}, "states_at_the_fermi_level_per_eV_per_atom": 0.62, "mean_states_per_eV_per_atom_in_ranges_from_the_fermi_level": {"−1.5 to 0 eV": 1.08, "−0.3 to 0 eV": 0.4, "0 to 0.3 eV": 0.89, "0 to 1.5 eV": 1.99}, "shares_at_the_fermi_level_percent": {"Ce 4f": 51, "Co 3d": 27, "As 4p": 12, "Ce 5d": 7, "As 4s": 1, "the rest": 2}, "states_at_the_fermi_level_per_eV_per_atom_of_its_element": {"Ce 5d": 0.23, "Ce 4f": 1.57, "Co 3d": 0.41, "As 4s": 0.019, "As 4p": 0.19}}, "ground_state": {"method": "r²SCAN", "program": "our DFT code", "energy_above_hull_meV_per_atom": 41, "magnetic_order": "ferrimagnetic", "kind_of_order_is_decided_in_this_method": false}, "notes_on_the_results": {"notes": ["Part of Ce 5d lies far down, among the s bands, which pull its lower mark down to −9.7 eV, and can pull its centre too, which comes out at −3.20 eV, so neither is given as a value.", "Within 1.5 eV of the Fermi level the density of states, per eV and atom and averaged over about 0.1 eV, is highest (4.07) at +1.15 eV. It stays above half of that from +0.93 to +1.38 eV. Within 1.5 eV of the Fermi level it is lowest (0.33) at −0.25 eV.", "The remaining notes are on the crystal's structure and ground state.", "Another structure of this formula, one built by analogy with a form of ThCo₂As₂, in space group P4/nmm, lies 18 meV per atom below the crystal.", "The magnetic order is undecided, since the lowest states are too close to rank with confidence."]}, "run_times": {"this_property": ["Our DFT code, r²SCAN single point with density of states (5 atoms, 10×10×10 k-mesh, 17×17×17 k-mesh for the density of states, spin-polarised): 28 s on 16 vCPUs (AMD EPYC)."]}}